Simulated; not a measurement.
{"formula": "K2PtBr4", "space_group": "P4/mmm", "property": "lattice thermal conductivity", "of": {"temperature_K": 300}, "method": {"name": "the phonons' Boltzmann equation with three-phonon, four-phonon and isotope scattering, and wave-like tunnelling between branches, on forces from r²SCAN+rVV10", "program": "The DFT code, phono3py 4.13 and FourPhonon 1.3, with our own scripts for the force constants", "known_error": "In our test of r²SCAN near 300 K on 7 crystals with such strongly damped phonons, it was typically a factor of 1.4 from the measured value, and mostly too low."}, "notes": ["The crystal is taken as perfectly ordered, and any mixing of its elements on one kind of site, as in a solid solution, would usually lower the conductivity, and greatly if their masses differ widely.", "The conductivity is a mean over directions, for the perfect lattice as it is at 0 K, whether or not that survives to this temperature.", "The force constants were fitted to the forces in 98 randomly displaced supercells, with Born charges found by perturbation theory with r²SCAN.", "The strongest bonds set the cubic forces' share, which says little of a loosely held atom.", "The carriers' medians are weighted by the heat that each mode carries, and that of the free path needn't be the product of the other two. These medians follow whichever modes still carry the heat, so more scattering can raise them.", "Branches are counted from the lowest at each wavevector.", "The phonons' mesh has 1,377 wavevectors, and a listed mode's share of the heat is that of all its equivalent wavevectors together. The modes nearest Γ also stand for the longer waves that the mesh misses, so their shares, and those of the lowest frequencies, depend on the mesh.", "Tunnelling between branches is in the conductivity, and is left out of the shares of the heat and of the medians.", "Wavevectors q are in the reciprocal axes of the conventional cell.", "The values leave out spin–orbit coupling.", "The remaining notes are on the crystal's structure and ground state.", "In our tests on compounds of Rh, Ir, Pd, Pt or Au with oxygen or a halogen, the gap in r²SCAN+rVV10 was typically 30 to 50% narrower than HSE06's, which may itself be too wide.", "With spin–orbit coupling a gap in r²SCAN+rVV10 is usually too narrow, so it needn't be nearer the real one than the gap without."], "caution": "Some of these results are doubtful; see the notes after them.", "values": {"conductivity_W_per_m_K": 0.66, "conductivity_by_axis_W_per_m_K": {"a": 0.7, "b": 0.7, "c": 0.59}, "isotopically_pure_conductivity_W_per_m_K": 0.66, "conductivity_in_100_nm_grains_W_per_m_K": 0.56, "conductivity_by_axis_within_one_100_nm_grain_W_per_m_K": {"a": 0.61, "b": 0.61, "c": 0.47}, "frequency_below_which_heat_is_carried_in_100_nm_grains_cm-1": {"50%": 30, "90%": 97}, "percent_of_heat_by_the_lowest_three_branches_in_100_nm_grains": 73, "lattice_thermal_diffusivity_mm2_per_s": 0.53, "isochoric_heat_capacity_MJ_per_m3_K": 1.24, "heat_carriers": {"median_free_path_nm": 9.5, "median_speed_km_per_s": 1.3, "median_lifetime_ps": 7.2, "percent_of_heat_capacity_that_carries_half_the_heat": 1.6}, "frequency_below_which_heat_is_carried_cm-1": {"50%": 27, "90%": 86}, "percent_of_heat_by_frequency_cm-1": {"0 to 20": 37, "20 to 40": 38, "40 to 60": 12, "60 to 80": 3, "80 to 100": 3, "100 to 120": 3, "over 120": 4}, "percent_of_heat_by_branch": {"1": 19, "2": 30, "3": 29, "4": 5, "5": 3, "6": 2, "7 to 21": 12}, "modes_that_carry_the_most_heat": [{"branch": 3, "at": "q = (1/9, 0, 0)", "equivalent_wavevectors": 4, "frequency_cm-1": 14, "speed_km_per_s": 2.7, "lifetime_ps": 34, "percent_of_heat": 4.4}, {"branch": 3, "at": "q = (0, 0, 1/17)", "equivalent_wavevectors": 2, "frequency_cm-1": 11, "speed_km_per_s": 2.3, "lifetime_ps": 100, "percent_of_heat": 4.2}, {"branch": 2, "at": "q = (1/9, 0, 1/17)", "equivalent_wavevectors": 8, "frequency_cm-1": 10, "speed_km_per_s": 1.5, "lifetime_ps": 56, "percent_of_heat": 3.5}, {"branch": 3, "at": "q = (1/9, 0, 1/17)", "equivalent_wavevectors": 8, "frequency_cm-1": 17, "speed_km_per_s": 2.4, "lifetime_ps": 16, "percent_of_heat": 2.9}, {"branch": 2, "at": "q = (1/9, 1/9, 0)", "equivalent_wavevectors": 4, "frequency_cm-1": 13, "speed_km_per_s": 1.7, "lifetime_ps": 35, "percent_of_heat": 1.6}, {"branch": 3, "at": "q = (1/9, 1/9, 0)", "equivalent_wavevectors": 4, "frequency_cm-1": 17, "speed_km_per_s": 2.3, "lifetime_ps": 19, "percent_of_heat": 1.5}, {"branch": 2, "at": "q = (1/9, 1/9, 1/17)", "equivalent_wavevectors": 8, "frequency_cm-1": 14, "speed_km_per_s": 1.7, "lifetime_ps": 21, "percent_of_heat": 1.5}, {"branch": 2, "at": "q = (2/9, 1/9, 1/17)", "equivalent_wavevectors": 16, "frequency_cm-1": 18, "speed_km_per_s": 1.7, "lifetime_ps": 12, "percent_of_heat": 1.4}], "heat_capacity_weighted_anharmonic_linewidth_percent_of_frequency": 6.5, "cubic_forces_at_classical_thermal_displacements_percent_of_harmonic": 25, "four_phonon_percent_of_heat_carrying_phonons_scattering": 15, "tunnelling_percent_of_conductivity": 14}, "structure": {"cell": {"a": 7.329, "c": 4.235}, "sites": [["K", "2e", 0, 0.5, 0.5], ["Pt", "1a", 0, 0, 0], ["Br", "4j", 0.2364, 0.2364, 0]], "relaxed_in": "r²SCAN+rVV10", "starting_structure": "a calculated one from the Materials Project"}, "ground_state": {"method": "r²SCAN+rVV10", "program": "dft", "energy_above_hull_meV_per_atom": 36, "magnetic_order": "none"}, "notes_on_the_results": {"notes": ["The conductivity would be 20% higher without four-phonon scattering, and 1% lower in the relaxation-time approximation.", "Our own correction for the longest sound waves, which phono3py's mesh samples poorly, gives 9% of the conductivity.", "The grains' walls are taken to scatter every phonon. The conductivity in grains includes 0.09 W/(m K) of tunnelling, which was calculated again with the walls' scattering added to the modes' widths. The values by axis within one grain include tunnelling.", "Tunnelling isn't calculated again for the mean values without four-phonon scattering and with one isotope of each element, but is held at 0.09 W/(m K).", "By the fitted force constants, the lowest optical mode at Γ is 56 cm⁻¹, moving the atoms mostly along c, with 100% of its kinetic energy on Br; and the lowest mode of the waves that double the cell, at X, is 22 cm⁻¹, moving the atoms mostly perpendicular to c, with 55% of its kinetic energy on Br and 40% on Pt. Under 40 cm⁻¹ the fit can be off by tens of cm⁻¹, and can hide a weak instability. A mode can be low because its atoms are heavy, so these shares needn't show which atom is held most loosely.", "At 300 K its phonons are strongly damped. Heat then also shifts their frequencies, which is left out, and can change the value by a third or more.", "A separate calculation of its harmonic spectrum, by frozen waves, found no imaginary mode at its own wavevectors."]}, "run_times": {"this_property": ["Drawing of randomly displaced supercells: 1 s on 4 vCPUs (AMD EPYC).", "r²SCAN+rVV10 single point, 76 runs: from 7 s (28 atoms, 2×2×2 k-mesh) to 16 s (35 atoms, 12 k-points) on 16 vCPUs, summing to 12 min.", "r²SCAN+rVV10 single point, 26 runs: from 11 s (21 atoms, 2×2×2 k-mesh) to 22 s (35 atoms, 4 k-points) on 4 vCPUs (AMD EPYC), summing to 6.8 min.", "r²SCAN DFPT permittivity and Born charges with their ground state (7 atoms, 72 k-points, further k-points of its own for the field's response): 30 s on 4 vCPUs (AMD EPYC).", "phono3py and FourPhonon, phonon Boltzmann transport with three-phonon scattering and randomly sampled four-phonon processes, after a fit of force constants to given forces (7 atoms, 1,377 three-phonon q-points): 3.3 min on 16 vCPUs (AMD EPYC).", "Together these used 4.6 vCPU-hours."]}}